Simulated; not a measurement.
{"formula": "ScRhSi", "space_group": "Pnma", "property": "surface energy and work function", "of": {"face": "(1 0 0)", "termination": "Sc, with Rh at 0.97 Å beneath it as cut"}, "method": {"name": "r²SCAN on a slab", "program": "dft", "known_error": "In our r²SCAN tests, work functions were 0.2 eV too low on average and up to 0.7 (37 faces of 16 crystals), and five elements' mean surface energies within 21% of measurement; compounds' are untested."}, "notes": ["The surface stress is rough: in our test on one face of a metal, it went from 0.8 to 1.9 N/m with the mesh and the thickness.", "The cut parts a slightly buckled plane of atoms, and a face that ends in the whole plane can have very different values.", "The cut breaks 20.5 Sc–Rh (2.90 to 2.93 Å), 13.6 Sc–Sc (3.37 to 3.42 Å), 13.6 Sc–Si (2.85 Å), 6.8 Rh–Rh (3.01 Å) and 6.8 Rh–Si (2.43 Å) bonds per nm², for the two new faces together.", "The slab is bare and stoichiometric. A learned potential (PET-OMat) chose its cut and starting positions, from which r²SCAN relaxed it. A reconstruction may have been missed, and no other thickness was tried."], "caution": "The crystal's structure or ground state is in some doubt; see the notes after the results.", "values": {"surface_energy_J_per_m2": 2.11, "work_function_eV": 2.7, "tensile_surface_stress_averaged_over_directions_N_per_m": 0.7, "outer_atoms_move_out_from_slab_middle_A": {"Sc": -0.24}}, "structure": {"cell": {"a": 6.513, "b": 4.059, "c": 7.22}, "sites": [["Sc", "4c", 0.0074, 0.25, 0.1905], ["Rh", "4c", 0.1558, 0.25, 0.5636], ["Si", "4c", 0.2872, 0.25, 0.8865]], "relaxed_in": "r²SCAN", "starting_structure": "a calculated one from the Materials Project", "slab": {"atoms": 24, "thickness_A": 13.0, "surface_cell": {"a": 4.06, "b": 7.22, "gamma": 90.0}}}, "ground_state": {"method": "r²SCAN", "program": "dft", "energy_above_hull_meV_per_atom": 0, "magnetic_order": "none"}, "notes_on_the_results": {"notes": ["The remaining notes are on the crystal's structure and ground state.", "Learned potentials relaxed some other structures of this formula and put them higher, and DFT didn't calculate them, so one may still be lower."]}, "run_times": {"this_property": ["The learned potential PET-OMat, first guess at the structure, which DFT may not use (12 atoms): 13 s on 4 vCPUs (AMD EPYC).", "The learned potential PET-OMat, screening and relaxations of candidate slabs, 3 runs (at most 112 atoms): from 48 s (1 face) to 2.4 min (14 faces) on 16 vCPUs, summing to 4.0 min.", "r²SCAN relaxation in a fixed cell, 3 runs (cell with vacuum): from 98 s (24 atoms, 45 k-points, 7 steps) to 3.3 min (36 atoms, 36 k-points, 6 steps) on 16 vCPUs (Intel Xeon), summing to 7.7 min.", "r²SCAN single point, 6 runs: from 18 s (12 atoms, 1,120 k-points) to 60 s (36 atoms, 84 k-points, cell with vacuum) on 16 vCPUs, summing to 3.2 min.", "Together these used 4.0 vCPU-hours.", "These runs were for 3 cuts of its faces together."]}}